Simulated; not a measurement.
{"formula": "ZrPdCu4", "space_group": "F-43m", "property": "electric field gradients and quadrupole couplings", "method": {"name": "r²SCAN", "program": "dft", "known_error": "In our tests on 74 crystals, 83 quadrupole couplings of various elements lay typically 10% from the measured ones, and within 25% four times in five, though small ones can be far off."}, "notes": ["The gradients are for atoms at rest. Vzz is the tensor's principal value of largest size. A coupling is the size of eQVzz/h, for the isotope's tabulated quadrupole moment Q (Stone, IAEA, INDC(NDS)-0833, 2021)."], "values": {"sites": {"Zr": {"Vzz_1e21_V_per_m2": 0.0}, "Pd": {"Vzz_1e21_V_per_m2": 0.0}, "Cu": {"Vzz_1e21_V_per_m2": -2.75, "asymmetry": 0.0, "Vzz_axis": "along ⟨111⟩", "isotope": "63Cu", "quadrupole_coupling_size_MHz": 14.6, "highest_NQR_line_MHz": 7.32}}}, "structure": {"cell": {"a": 6.862}, "sites": [["Zr", "4a", 0, 0, 0], ["Pd", "4c", 0.25, 0.25, 0.25], ["Cu", "16e", 0.6243, 0.6243, 0.6243]], "relaxed_in": "r²SCAN", "starting_structure": "a calculated one from the Open Quantum Materials Database"}, "ground_state": {"method": "r²SCAN", "program": "dft", "energy_above_hull_meV_per_atom": 0, "magnetic_order": "none"}, "notes_on_the_results": {"notes": ["Among the atoms of Cu, Vzz lies along 4 different directions.", "By Löwdin's projections, Cu's d orbitals hold 9.74 electrons, and dxy + dx²−y² − (dxz + dyz)/2 − dz² is −0.02, with z along the axis of Vzz. These counts move charge from anions to cations, so they compare only between sites with like neighbours, and to about 0.03 electron. A positive imbalance makes Vzz more positive, but uneven p orbitals, which aren't counted, often outweigh it."]}, "run_times": {"this_property": ["r²SCAN single point with electric field gradients, 2 runs (6 atoms): 14 s (13×13×13 k-mesh) and 28 s (17×17×17 k-mesh) on 4 vCPUs (AMD EPYC).", "r²SCAN single point (6 atoms, 10×10×10 k-mesh): 14 s on 4 vCPUs (AMD EPYC).", "Together these used 3.7 vCPU-minutes."]}}